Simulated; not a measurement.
{"formula": "CsAg2I2Cl", "space_group": "Cmcm", "property": "electric field gradients and quadrupole couplings", "method": {"name": "r²SCAN+rVV10", "program": "dft", "known_error": "In our tests on 74 crystals, 83 quadrupole couplings of various elements lay typically 10% from the measured ones, and within 25% four times in five, though small ones can be far off."}, "notes": ["The gradients are for atoms at rest. Vzz is the tensor's principal value of largest size. A coupling is the size of eQVzz/h, for the isotope's tabulated quadrupole moment Q (Stone, IAEA, INDC(NDS)-0833, 2021).", "Spin–orbit coupling is left out, which can move the gradients at and beside I. In our tests it moved some heavy elements' by next to nothing, and Bi's in Bi₂Se₃ by over half.", "The remaining notes are on the crystal's structure and ground state.", "r²SCAN+rVV10 puts Cu's and Ag's filled d levels too high, so such a compound's gap is typically 1 to 2 eV too narrow, and can close.", "With spin–orbit coupling a gap in r²SCAN+rVV10 is usually too narrow, so it needn't be nearer the real one than the gap without."], "caution": "Some of these results are doubtful; see the notes after them.", "structure": {"cell": {"a": 11.224, "b": 13.139, "c": 5.862}, "sites": [["Cs", "4c", 0, 0.2166, 0.25], ["Ag", "8e", 0.332, 0, 0], ["I", "8g", 0.2017, 0.8589, 0.25], ["Cl", "4c", 0, 0.601, 0.25]], "relaxed_in": "r²SCAN+rVV10", "starting_structure": "a calculated one from the Alexandria database"}, "values": {"sites": {"Cs": {"Vzz_1e21_V_per_m2": 5.22, "asymmetry": 0.21, "isotope": "133Cs", "quadrupole_coupling_size_MHz": 0.433, "highest_NQR_line_MHz": 0.092}, "Ag": {"Vzz_1e21_V_per_m2": 5.2, "asymmetry": 0.83}, "I": {"Vzz_1e21_V_per_m2": 30.9, "asymmetry": 0.69, "isotope": "127I", "quadrupole_coupling_size_MHz": 514, "highest_NQR_line_MHz": 143}, "Cl": {"Vzz_1e21_V_per_m2": 3.83, "asymmetry": 0.42, "Vzz_axis": "along a", "isotope": "35Cl", "quadrupole_coupling_size_MHz": 7.57, "highest_NQR_line_MHz": 3.89}}}, "ground_state": {"method": "r²SCAN+rVV10", "program": "dft", "energy_above_hull_meV_per_atom": 49, "magnetic_order": "none"}, "notes_on_the_results": {"notes": ["By Löwdin's projections, Cl's p orbital along the axis of Vzz holds 1.84 electrons, and the two across it 1.87 each on average. These counts move charge from anions to cations, so they compare only between sites with like neighbours, and to about 0.03 electron. In our tests an imbalance of under 0.2 electron followed the gradient poorly.", "Where the asymmetry is near 1, Vzz's sign and axis say little."]}, "run_times": {"this_property": ["r²SCAN+rVV10 single point with electric field gradients (12 atoms, 120 k-points): 46 s on 4 vCPUs (Intel Xeon).", "r²SCAN+rVV10 single point (12 atoms, 120 k-points): 70 s on 4 vCPUs (Intel Xeon).", "Together these used 7.7 vCPU-minutes."]}}